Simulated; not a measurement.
{"formula": "MgZnGe", "space_group": "P4/nmm", "property": "optical response and colour of a metal", "method": {"name": "r²SCAN", "program": "dft", "known_error": "In our tests on 21 metals, its reflectance near 633 nm missed the measured one by 4 percentage points in the median, but by 19 to 28 in copper, TiN and AuAl₂, and in an earlier test by 38 in VN."}, "notes": ["The spectrum is that of independent particles, without local fields or spin–orbit coupling. The free electrons' damping isn't calculated, but taken as 0.1 eV. The transitions between bands are smeared by 0.1 eV, and their lifetimes, which would smooth peaks and dips, are left out.", "A reflectance is a flat surface's at normal incidence, and the colour is that of its mirror reflection in daylight. They and ε are means over polarisations. The film is free-standing and has that mean ε, and the sunlight is AM1.5G. The sphere is far smaller than the wavelength, and a value for a range is a mean over photon energy.", "The lowest plasmon is taken as the first energy at which ε₁ rises through zero with an ε₂ under 2, or under 5 if that zero is sharp. The strongest peak of energy loss can lie far higher. Over 8 eV ε₁ often grazes zero, so the plasmon can be many eV wide, and another zero could have counted. Its energy hasn't been tested against measurement."], "structure": {"origin_choice": 2, "cell": {"a": 4.037, "c": 6.603}, "sites": [["Mg", "2c", 0.25, 0.25, 0.3411], ["Zn", "2a", 0.75, 0.25, 0], ["Ge", "2c", 0.25, 0.25, 0.7498]], "relaxed_in": "r²SCAN", "starting_structure": "a calculated one from the Alexandria database"}, "values": {"unscreened_plasma_energy_of_free_electrons_eV": 4.21, "least_unscreened_plasma_energy_over_polarisations_eV": 3.24, "polarisation_of_plasmon_and_onset": "across c", "lowest_plasmon_eV": 14.36, "interband_onset_eV": null, "reflectance_percent": {"450 nm": 66, "550 nm": 55, "633 nm": 48, "650 nm": 46}, "permittivity_at_633_nm": {"ε1": 29, "ε2": 10}, "interband_ε2": {"0.5 eV": 17, "0.75 eV": 12, "1 eV": 10, "1.25 eV": 6.2, "1.5 eV": 4.8, "2 eV": 12, "3 eV": 49, "5 eV": 5.7}, "colour_CIELAB": {"L*": 79, "a*": -1, "b*": -11, "C*": 11}, "sunlight_absorbed_by_an_opaque_piece_percent": 49, "daylight_through_a_10_nm_film_percent": 14, "width_of_hyperbolic_range_eV": 0.0, "absorption_of_a_small_sphere_in_water_um2_per_um3": {"400 to 700 nm": 3.6, "700 to 1350 nm": 5.6}, "mean_interband_ε2_from_800_to_2500_nm": 9.7}, "ground_state": {"method": "r²SCAN", "program": "dft", "energy_above_hull_meV_per_atom": 61, "magnetic_order": "none"}, "notes_on_the_results": {"notes": ["The free electrons' plasma energy is 4.21 eV (4.6 across c and 3.2 along c). The plasmon is given for light polarised across c, where the crystal conducts best. That polarisation's ε₁ first rises through zero at 1.14 eV, but with an ε₂ of 7.6 that is too damped to count as a plasmon. The lowest zero that is sharp, or has little loss, is the plasmon at 14.36 eV.", "Up to 8 eV, the mean ε₂ of the transitions between bands has a local peak of 54 at 2.8 eV. For light polarised across c, the ε₂ of the transitions between bands is already over 1 at 0.3 eV, the lowest energy that is looked at, so no onset is given. A clear window, in which it stays under 1 just above the plasmon, is looked for only where the plasmon lies under 5 eV.", "At 633 nm, by axis, ε is 23 + 6.3i across c and 43 + 18i along c. Depending on the polarisation, it reflects 44% across c and 56% along c, a contrast of 12 points.", "Between 0.5 and 5 eV, a small sphere of it in water absorbs with its most prominent peak at 1.11 eV, where its cross-section for each volume is 11 μm² per μm³ and ε is −1.1 + 8.0i for the polarisation that absorbs most. By 5 eV that cross-section has risen further, to 47. The sphere's plasmon needs ε₁ near −3.5 and a small ε₂.", "From 0.60 eV to 1.14 eV, ε₁ is negative for one polarisation and positive for another, and that is the widest of several such stretches. But to count as hyperbolic it has to be larger in size than ε₂ in both, and no such range is 0.05 eV wide. Within that stretch it comes nearest at 0.88 eV, where ε is −12 + 12i across c and 12 + 18i along c.", "The remaining notes are on the crystal's structure and ground state.", "Another structure of this formula, one from Alexandria in space group Pnma, lies 25 meV per atom below the crystal."]}, "run_times": {"this_property": ["r²SCAN single point with independent-particle optics (6 atoms, 576 k-points, 73 bands, k·p interpolation between the k-points): 75 s on 4 vCPUs (Intel Xeon)."]}}